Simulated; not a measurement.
{"formula": "Ba3MgRhO6", "space_group": "R-3c", "property": "electric field gradients and quadrupole couplings", "method": {"name": "r²SCAN", "program": "dft", "known_error": "In our tests on 74 crystals, none a known magnet or with a U, 83 quadrupole couplings lay typically 10% from the measured ones, but small ones can be far off, and in four salts with nearly degenerate d orbitals Fe's Mössbauer splittings were mostly 1.6 to 3 times too large."}, "notes": ["The gradients are for atoms at rest. Vzz is the tensor's principal value of largest size. A coupling is the size of eQVzz/h, for the isotope's tabulated quadrupole moment Q (Stone, IAEA, INDC(NDS)-0833, 2021).", "The remaining notes are on the crystal's structure and ground state.", "r²SCAN can choose the wrong magnetic order, or give one to a crystal that really has none."], "caution": "The crystal's structure or ground state is in some doubt; see the notes after the results.", "values": {"sites": {"Ba": {"Vzz_1e21_V_per_m2": 12.5, "asymmetry": 0.39, "isotope": "137Ba", "quadrupole_coupling_size_MHz": 71.1, "highest_NQR_line_MHz": 36.4}, "Mg": {"Vzz_1e21_V_per_m2": -1.65, "asymmetry": 0.12, "Vzz_axis": "at 27° to its shortest bond (to O)", "isotope": "25Mg", "quadrupole_coupling_size_MHz": 7.93, "highest_NQR_line_MHz": 2.37}, "Rh": {"Vzz_1e21_V_per_m2": -16.6, "asymmetry": 0.23}, "O": {"Vzz_1e21_V_per_m2": 8.62, "asymmetry": 0.2, "isotope": "17O", "quadrupole_coupling_size_MHz": 5.33, "highest_NQR_line_MHz": 1.59}}}, "structure": {"cell": {"a": 10.175, "c": 11.232}, "sites": [["Ba", "18e", 0.3642, 0, 0.25], ["Mg", "6a", 0, 0, 0.25], ["Rh", "6b", 0, 0, 0], ["O", "36f", 0.0184, 0.1623, 0.3853]], "relaxed_in": "r²SCAN", "starting_structure": "a guess, made by putting other elements into another crystal's structure, and relaxing or resizing it with learned potentials"}, "ground_state": {"method": "r²SCAN", "program": "dft", "energy_above_hull_meV_per_atom": 0, "magnetic_order": "ferromagnetic", "kind_of_order_is_decided_in_this_method": false}, "notes_on_the_results": {"notes": ["The gradients are those of the magnetic state, whose order, uneven filling of the orbitals or slight distortion can give a site a gradient or an asymmetry that the structure's symmetry forbids. Where it makes a site's atoms differ, the largest is given. Vzz runs from +7.39 to +8.62 at O. An NQR line leaves out the hyperfine field of that order, which would split it.", "The remaining notes are on the crystal's structure and ground state.", "The magnetic order is undecided, since the lowest states are too close to rank with confidence.", "A distortion to a lower symmetry strains the crystal by up to 1.1% and shifts atoms by up to 0.04 Å, which is averaged out in the structure that is given.", "Without a U, the gap in r²SCAN of a compound with moments on an open d shell can be several times too narrow.", "The ground state leaves out spin–orbit coupling, which is strong on Rh, and can change or remove the moments, and with them the order and any gap."]}, "run_times": {"this_property": ["r²SCAN single point with electric field gradients (22 atoms, 128 k-points, spin-polarised): 37 s on 16 vCPUs (AMD EPYC)."]}}